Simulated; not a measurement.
{"fragment": "NH2", "formula": "H2N", "covered_by": "dmbd*, 2 in the cell, or 1.3 a nm²", "abbreviations": {"dmbd": "2,3-dimethylbutadiene, C6H10"}, "face": "Ru(0001)", "about": "Part of a network of reactions for the thermal atomic layer deposition of Ru on itself. The slab was cut from the crystal at rev-vdW-DF2's lattice (a = 2.711, c = 4.276 Å), and is 6.4 Å thick, with its lowest 50% of atoms held. In rev-vdW-DF2's tests of this slab with Cl, CO and an adatom, a finer k-mesh than the energies' moved an energy of adsorption by up to 0.01 eV (0.5%), a wider cell (where the site was the same) by 0.01 eV (0.6%), and more held layers by 0.07 eV (3.3%), where the percentages are of those energies' mean size.", "method": "Plane-wave PAW DFT in our DFT code. rev-vdW-DF2 made the structures and vibrations, from starts that learned potentials proposed, and r²SCAN+rVV10, optB88-vdW and RPBE are single points on those structures. optB88-vdW is close kin to rev-vdW-DF2, so their agreement shows little. RPBE has no dispersion, so it binds large fragments too weakly, to the slab and to each other. A star marks what is adsorbed. Energies are electronic, with no zero-point energy unless they say so. PET-MAD ran with D3 dispersion. The slab is Ru100, with its lowest 50 atoms held, in a cell of 1.59 nm² by 25 Å, with a dipole correction. Its k-mesh is 2×2 shifted for structures and 3×3 shifted for energies, which are extrapolated from a Gaussian smearing of 0.2 eV. Each energy had a search for lower electronic states. rev-vdW-DF2's also tested for a magnet, and the other methods have spin only where it found one. In a bond or a structure the slab's atoms are marked (s) and the layer's (l), and z is from the slab's highest atom under the layer alone. Atoms count as bonded within 1.22 times the sum of their covalent radii plus 0.1 Å, and hollows of different stacking aren't told apart. Wavenumbers are with the slab held still, so by the reduced mass the stretch of a bond to one of its atoms is too low, by up to about half where that atom is much the lighter. The layer is held still too, so the stretch of a heavy atom's bond to one of its light atoms can be several times too low. The layer's copies are spectators, and whatever the equation names is added to them. Every structure has that same count, which stay whole on the slab but are arranged anew, and its energy is taken against the layer alone, as its own search arranged it, which needn't be the lowest way. What is added can squeeze the spectators into the rest of a small cell, which can cost more than on a wide face at this coverage. Only a metal atom that is added, bare or in a complex, may bond to spectators, and not if one of its ligands is their like. Any other bond to one counts as another species, and so as another step. Whether such a layer would form, or last at a process's temperature, isn't tested here.", "the_layer_alone_in_rev-vdW-DF2": {"copies_by_their_bonds": {"C to 1 Ru (×2); C to 2 Ru; C to 3 Ru; H to 1 Ru (×2)": 1, "C to 1 Ru (×3); C to 3 Ru": 1}}, "known_errors": ["Against 9 binding energies of H, O and small molecules on Ru, Rh and Ir, derived from measurements, the mean absolute error was 0.33 eV (29% of the mean size) in rev-vdW-DF2, 0.49 (43%) in r²SCAN+rVV10, 0.33 (29%) in optB88-vdW and 0.29 (25%) in RPBE. In rev-vdW-DF2, all of them were too strong. RPBE's error is mostly that of NH₃ and two alkanes, which it binds too weakly or not at all. In rev-vdW-DF2, 7 differences between them of over 0.2 eV (0.61 on average) were 25% off, and 100% had the right sign. So rev-vdW-DF2 missed our pass mark (0.2 eV and 25%, with differences under 50% off and 85% right in sign). Trends between faces are barely tested. No measured case had a halogen, a precursor or a large ligand, or was on Mo or a compound.", "That check is of clean faces. Among spectators only two values were checked, water's binding among O on Ru and CO's barrier to burning among O on Rh (with 0.44 of a layer, against the measured 0.5), and the mean absolute error was 0.18 eV (20% of the mean size) in rev-vdW-DF2, 0.33 (37%) in r²SCAN+rVV10, 0.18 (21%) in optB88-vdW and 0.27 (30%) in RPBE. These are too few for a pass.", "A lower arrangement may exist. A fragment that is no step's reactant has seldom had such a start.", "Of 161 random states and tops on covered faces, a search twice as long from another seed found one lower by over 0.1 eV for 29 (18%), by 1.12 eV at most, and only a higher one for 25. It found one for 1 of the 2 that had none.", "In 14 random cases with no spin in the narrower cells, VASP's r²SCAN+rVV10 gave the saddles' heights over their two ends within 0.008 eV of this program's on average (1.0% of their mean size), and 0.04 eV at worst."], "search": "The learned potential PET-MAD relaxed 73 starts, and then 32 changes to the lowest. Some were set aside, as a spectator broke up (9 starts); it bonded to a spectator (1 start). Another learned potential relaxed the lowest again. DFT relaxed 4 of the proposed structures.", "reaction": "NH3(g) → NH2* + 0.5 H2(g)", "its_energy_eV": {"covered": {"rev-vdW-DF2": -0.61, "r²SCAN+rVV10": -0.67, "optB88-vdW": -0.68, "RPBE": -0.05, "range": "0.63 eV, 125% of their mean size (0.07 eV without RPBE)", "signs": "agree"}, "clean": {"rev-vdW-DF2": -0.75, "r²SCAN+rVV10": -0.81, "optB88-vdW": -0.73, "RPBE": -0.18}}, "rise_from_the_clean_face_eV": {"rev-vdW-DF2": 0.14, "r²SCAN+rVV10": 0.14, "optB88-vdW": 0.05, "RPBE": 0.13, "range": "0.09 eV, 78% of their mean size (0.09 eV without RPBE)", "signs": "agree"}, "in_rev-vdW-DF2": {"bonded": "N to 2 Ru", "bonded_on_the_clean_face": "N to 2 Ru", "bonds_to_the_slab_Å": {"N1–Ru(s)": [2.11, 2.11]}, "own_bonds_Å": {"N1–H2": 1.02, "N1–H3": 1.02}, "bader_charge_e": -0.35, "bader_charges_e": {"N1": -1.06, "H2": 0.35, "H3": 0.35}, "work_function_eV": {"the_layer_alone": 4.05, "with_it": 3.81}, "wavenumbers_cm-1": "156 306 471 629 634 691 1490 3316 3405", "to_the_nearest_spectators_Å": ["H2–H(l) 3.77", "H2–H(l) 3.99"], "structure_Å": "N1 0.00 0.00 1.60; H2 0.00 0.83 2.20; H3 -0.01 -0.83 2.20; Ru(s) -1.33 0.02 -0.04; Ru(s) 1.34 0.02 -0.03; H(l) -1.04 4.45 2.18; H(l) 3.61 2.41 2.79"}, "notes": ["Some of the clean face's values are from a cell of another width."], "run_times": ["a search for a fragment's layers with the learned potential PET-MAD (212 atoms): 4,407 s on 16 vCPUs (AMD EPYC).", "anneals by molecular dynamics, and relaxations with a learned potential, and not DFT (132 atoms): 113 s on one shared H100.", "relaxations with a learned potential, and not DFT, 2 runs (132 to 135 atoms): 1 to 2 s each on one shared H100.", "rev-vdW-DF2 relaxation of a slab in our DFT code, 8 runs (132 to 135 atoms): 158 to 926 s each on 16 vCPUs (AMD EPYC, Intel Xeon).", "a run of our DFT code that needed more memory (132 atoms): 815 s on 16 vCPUs (AMD EPYC).", "rev-vdW-DF2 single point on a slab in our DFT code, with a search for lower electronic states (132 atoms): 463 s on 32 vCPUs (AMD EPYC).", "a search for a fragment's poses with the learned potential PET-MAD (103 atoms): 117 s on 16 vCPUs (Intel Xeon).", "a search for a fragment's poses among spectators with the learned potential PET-MAD (135 atoms): 366 s on 16 vCPUs (AMD EPYC).", "r²SCAN+rVV10 single point on a slab in our DFT code, with a search for lower electronic states, 2 runs (132 to 135 atoms): 349 to 1,005 s each on 16 vCPUs (AMD EPYC, Intel Xeon).", "optB88-vdW single point on a slab in our DFT code, with a search for lower electronic states, 2 runs (132 to 135 atoms): 102 to 225 s each on 16 vCPUs (AMD EPYC, Intel Xeon).", "RPBE single point on a slab in our DFT code, with a search for lower electronic states, 2 runs (132 to 135 atoms): 103 to 159 s each on 16 vCPUs (AMD EPYC).", "rev-vdW-DF2 single point on a slab in our DFT code, with a search for lower electronic states, 2 runs (132 to 135 atoms): 83 to 1,417 s each on 16 vCPUs (AMD EPYC).", "rev-vdW-DF2 force constants of an adsorbate by finite differences in our DFT code (135 atoms): 598 s on 16 vCPUs (AMD EPYC)."]}